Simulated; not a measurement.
{"formula": "Hg2VO3(PO4)", "space_group": "Cm", "property": "orbital make-up of the electronic states", "method": {"name": "r²SCAN, with Löwdin's projections of the states", "program": "our DFT code", "known_error": "In our tests on 61 crystals, our DFT code and VASP agreed within 0.05 eV on a centre and 1 point on a share nine times in ten, but another choice of orbitals often changes a share by 10 to 60% of itself, and typically moves a centre by 0.1 eV, or by 0.3 for an early metal's d and 0.7 for a metal's p."}, "notes": ["Our DFT code projects the states on free atoms' orbitals, made orthogonal by Löwdin's method, and our own script averages over energy, so counts and shares are approximate.", "A shell's centre is the mean energy of the middle 80% of its filled states, over all its element's atoms, and its marks are the means around their 10% and 90% points. Its count includes its share of the bonds, so a formally empty shell has one too.", "What a shell has below the lowest energy that is counted, as in the 2s bands of N, O and F, is left out, so its count can be short.", "Energies are from the valence-band top, and states are counted down to −12 eV, or −17 for Hg 5d. A shell may have gaps between its marks, so its centre is a mean and needn't be a level. Weight in a distant band can pull a mark far out, and the centre too.", "The shares of the highest filled and the lowest empty state are means over any states that are degenerate with them. Those within 0.3 eV can differ, since a flatter band nearby can outweigh that state.", "The rest of the states lies in shells that aren't named, such as most elements' outer s, or in no orbital, as between the atoms. At the lowest empty state it is so large that the named shells are a poor description. Most metals' empty p shells aren't projected on, so their neighbours' counts and shares take in part of that weight.", "These states are calculated without spin–orbit coupling, which would split Hg 5d.", "The remaining notes are on the crystal's structure and ground state.", "In our tests on thirteen oxides of pentavalent V, the gap in r²SCAN was from 13% narrower than the measured one to 30% wider, and more often wider."], "structure": {"cell": {"a": 7.193, "b": 9.083, "c": 4.808, "beta": 103.36}, "sites": [["Hg", "4b", 0, 0.1968, 0], ["V", "2a", 0.3021, 0, 0.5783], ["P", "2a", 0.7286, 0, 0.4043], ["O", "2a", 0.1397, 0, 0.2608], ["O", "2a", 0.5347, 0, 0.5029], ["O", "2a", 0.8912, 0, 0.6736], ["O", "4b", 0.2338, 0.3597, 0.2282], ["O", "4b", 0.2761, 0.152, 0.7671]], "relaxed_in": "r²SCAN", "starting_structure": "a calculated one from the Open Quantum Materials Database"}, "values": {"filled_shells": {"Hg 5d": {"electrons_per_atom": 9.9, "centre_eV": -4.89, "lower_mark_eV": -6.2, "upper_mark_eV": -2.3}, "V 3d": {"electrons_per_atom": 2.9, "centre_eV": -3.81, "lower_mark_eV": -6.2, "upper_mark_eV": -1.8}, "P 3p": {"electrons_per_atom": 1.0, "centre_eV": -5.41, "lower_mark_eV": -6.9, "upper_mark_eV": -2.4}, "O 2p": {"electrons_per_atom": 5.0, "centre_eV": -3.14, "lower_mark_eV": -6.5, "upper_mark_eV": -0.8}}, "shares_within_0.3_eV_of_the_valence_band_top_percent": {"O 2p": 77, "Hg 5d": 18, "V 3d": 2, "the rest": 2}, "shares_within_0.3_eV_of_the_conduction_band_bottom_percent": {"V 3d": 43, "O 2p": 17, "Hg 5d": 1, "P 3p": 1, "the rest": 38}, "shares_of_the_highest_filled_state_percent": {"O 2p": 78, "Hg 5d": 19, "V 3d": 2, "the rest": 1}, "shares_of_the_lowest_empty_state_percent": {"O 2p": 13, "V 3d": 2, "Hg 5d": 2, "the rest": 84}}, "ground_state": {"method": "r²SCAN", "program": "our DFT code", "energy_above_hull_meV_per_atom": 13, "magnetic_order": "none"}, "run_times": {"this_property": ["Our DFT code, r²SCAN single point with density of states (11 atoms, 150 k-points, 1,200-point k-mesh for the density of states): 34 s on 16 vCPUs (Intel Xeon)."]}}